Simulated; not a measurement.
{"formula": "Tl2Mn2Cl7", "space_group": "C2/m", "property": "band gap", "method": {"name": "HSE06, without phonons or spin–orbit coupling, but for the values that name the coupling", "program": "dft", "known_error": "In our tests on 44 magnetic insulators of 3d metals, HSE06 missed the measured gap, mostly an edge of absorption, by 0.7 eV on average, and was usually too wide."}, "notes": ["Whether the gap is direct is judged in the zone of the magnetic cell, which is twice as large as the crystal's primitive cell and folds its bands.", "HSE06 can hold up moments and open a false gap in a compound that is really a metal, as many with one d electron or a mixed valence are.", "That is with the moments along c, and is only an estimate, since a magnet's band edges may be other states in the two methods.", "The remaining notes are on the crystal's structure and ground state.", "r²SCAN+U+rVV10 can choose the wrong magnetic order, or give one to a crystal that really has none."], "structure": {"cell": {"a": 14.967, "b": 5.16, "c": 7.592, "beta": 109.3}, "sites": [["Tl", "4i", 0.4061, 0, 0.1137], ["Mn", "4i", 0.1608, 0, 0.4942], ["Cl", "2c", 0, 0, 0.5], ["Cl", "4i", 0.1007, 0, 0.1719], ["Cl", "4i", 0.2083, 0, 0.8225], ["Cl", "4i", 0.3277, 0, 0.501]], "relaxed_in": "r²SCAN+U+rVV10 (U = 1.7 eV on Mn)", "starting_structure": "a calculated one from the Alexandria database"}, "values": {"band_gap_eV": 0.71, "gap_type": "indirect, but nearly direct", "least_direct_gap_eV": 0.73, "band_gap_with_spin_orbit_eV": 0.71, "sizes_of_the_largest_moments_within_atomic_spheres_μB": {"Mn": 4.09}}, "ground_state": {"method": "r²SCAN+U+rVV10", "program": "dft", "energy_above_hull_meV_per_atom": 66, "band_gap_eV": 0.39, "band_gap_with_spin_orbit_eV": 0.39, "magnetic_order": "antiferromagnetic"}, "notes_on_the_results": {"notes": ["Spin–orbit coupling doesn't change the gap in r²SCAN+U+rVV10 on this structure, and so is taken not to change HSE06's.", "The coupling changes the ground state's gap by at most a third, and on average narrows its direct gaps by under a third of the least one, so the bands are taken not to be inverted by it."]}, "run_times": {"this_property": ["HSE06 single point with band energies, 2 runs (22 atoms, 18 k-points, bands at 7 k-points, spin-polarised): 80 to 83 s each on 32 vCPUs (Intel Xeon).", "PBEsol+U single point, 2 runs (22 atoms, 6 k-points, spin-polarised): 12 to 17 s each on 4 vCPUs (Intel Xeon).", "PBEsol+U search for the lowest filling of the orbitals (22 atoms, 6 k-points, spin-polarised, light settings): 15 s on 4 vCPUs (Intel Xeon).", "Together these used 90 vCPU-minutes."]}}